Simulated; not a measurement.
{"formula": "EuS", "space_group": "Fm-3m", "property": "the optical frequencies, with the atoms that move in each", "method": {"name": "lattice dynamics at Γ, starting from the crystal as relaxed in rVV10", "program": "VASP 6.6.1", "run_in": "rVV10", "as_run": ["VASP calculated the vibrations at Γ from displacements in rVV10, for the relaxed crystal, in its magnetic order."], "in_general": "The harmonic frequencies at the zone centre of the primitive cell are calculated in the ground state's own method and magnetic order, for a metal or an insulator. They leave out the longitudinal shift, anharmonicity and the rest of the zone, so they can't show that a crystal is stable. Against 15 or more crystals' measurements, r²SCAN's and HSE06's highest frequency was typically 2 or 3% off, more if soft. Our DFT code gives the force constants, or VASP the forces on displaced atoms, from which our own scripts take them. The scripts impose the crystal's symmetry and the acoustic sum rule, and find the modes.", "caveats": ["The ground state's runs didn't search the filling of the open d or f shell, so a state of lower energy, perhaps with a gap, may have been missed."]}, "notes": ["VASP calculated the vibrations at Γ from displacements in rVV10, for the relaxed crystal, in its magnetic order."], "structure": {"cell": {"a": 5.848}, "sites": [["Eu", "4a", 0, 0, 0], ["S", "4b", 0.5, 0.5, 0.5]], "relaxed_in": "rVV10", "starting_structure": "a measured one from the Crystallography Open Database"}, "values": {"lowest_optical_vibration_at_Γ_in_cm⁻¹": 207, "highest_vibration_at_Γ_without_the_longitudinal_shift_in_cm⁻¹": 207}, "notes_on_the_results": {"notes": ["Optical vibrations at Γ in cm⁻¹: 207 (×3). Its kinetic energy is 83% S and 17% Eu.", "Each element's frequency in cm⁻¹, if one of its atoms moved in every primitive cell, all in step, with the other atoms held, as a root mean square over sites and directions: Eu 87 and S 189. The root mean square of all the frequencies at Γ, with the three acoustic ones as zero, is 147 cm⁻¹."]}, "run_times": {"this_calculation": ["VASP, rVV10 forces in one displaced cell for Γ phonons, 2 runs (2 atoms, 16×16×16 k-mesh, spin-polarised): 3.6 to 3.7 min each on 16 vCPUs."]}}